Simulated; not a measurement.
{"formula": "FePd3Cu2", "space_group": "Cmmm", "property": "relaxed structure and formation energy", "method": {"name": "r²SCAN", "program": "dft", "known_error": "On magnetic metals in our tests, it missed measured formation enthalpies by 0.08 eV per atom and volumes by 2% on average. Its competing phases and elements may have used any of our builds. Put on one zero, their energies agreed within 0.13 meV per atom in nine of ten, but about one magnetic run in fifty ended in another state."}, "notes": ["A learned potential took the relaxation's first steps, and DFT finished it. No distortion of lower symmetry was looked for, except any that an order of spins or orbitals brings, so the crystal may be unstable against one.", "The hull is built from a list of measured and predicted phases of these elements, in the same method. Most of those were relaxed by a learned potential and then loosely by DFT, which in a few left the potential's cell as it was.", "In our tests the cohesive energies of 22 transition metals missed by 0.4 eV per atom on average, and a compound carries its elements' errors in proportion.", "The states at the Fermi level are averaged over about 0.1 eV.", "A label such as Pd1 counts that element's sites, in the structure's order.", "The formation energy is relative to ferromagnetic bcc Fe, fcc Pd (ferromagnetic in r²SCAN, unlike the real metal; the moments lower that metal by about 10 meV per Pd atom) and fcc Cu.", "Our list of phases has no other structure of this formula, so none was compared.", "r²SCAN puts the magnetic metals Cr, Fe and Co too low in energy beside many of their compounds, so one that has been made can seem unstable, most of all where that element is among its competing phases. In our tests, the formation energies of CoSb, Co₂P, Zr₂Co, HfCo₂, FeGe, FeSi and Cr₃Si lay about 0.1 to 0.2 eV per atom above measured ones, but those of Pt's alloys with Cr or Fe (CrPt₃, FePt, FePt₃ and Fe₃Pt) lay about as far below.", "r²SCAN can give a metal moments that are too large, or that the real one lacks, and can choose the wrong order."], "structure": {"cell": {"a": 4.27, "b": 12.807, "c": 5.897}, "sites": [["Fe", "4i", 0, 0.1626, 0], ["Pd", "4k", 0, 0, 0.2529], ["Pd", "8n", 0, 0.3317, 0.2474], ["Cu", "2b", 0.5, 0, 0], ["Cu", "2c", 0.5, 0, 0.5], ["Cu", "4j", 0, 0.1671, 0.5]], "relaxed_in": "r²SCAN", "before_relaxation": {"source": "a guess, made by putting other elements into another crystal's structure, and relaxing or resizing it with learned potentials", "space_group": "Cmmm", "cell": {"a": 4.253, "b": 12.758, "c": 5.954}, "sites": [["Fe", "4i", 0, 0.163, 0], ["Pd", "4k", 0, 0, 0.2534], ["Pd", "8n", 0, 0.3321, 0.2473], ["Cu", "2b", 0.5, 0, 0], ["Cu", "2c", 0.5, 0, 0.5], ["Cu", "4j", 0, 0.1678, 0.5]]}}, "values": {"formation_energy_eV_per_atom": -0.156, "energy_above_hull_meV_per_atom": 6, "cohesive_energy_eV_per_atom": 4.28, "band_gap_eV": 0.0, "states_at_fermi_level_per_eV_per_atom": 0.47, "unenhanced_sommerfeld_coefficient_mJ_per_K2_per_mol_of_atoms": 1.1, "density_g_per_cm3": 10.34, "volume_Å3_per_atom": 13.44, "magnetic_order": "ferromagnetic", "kind_of_order_is_decided_in_this_method": true, "net_moment_μB_per_formula_unit": 4.04, "dimensions_of_bonding": 3, "is_polar": false, "nearest_neighbours_Å": {"Fe–Pd": 2.56, "Pd–Cu": 2.58}, "neighbours": {"Fe": "8 Pd (2 at 2.56, 4 at 2.59 and 2 at 2.61 Å) and 4 Cu (2 at 2.95 and 2 at 2.98 Å)", "Pd1": "2 Fe at 2.56 Å, 6 Cu (2 at 2.58, 2 at 2.59 and 2 at 2.60 Å) and 6 Pd (1 at 2.91, 1 at 2.98 and 4 at 3.03 Å)", "Pd2": "5 Cu (1 at 2.58, 3 at 2.60 and 1 at 2.62 Å), 3 Fe (2 at 2.59 and 1 at 2.61 Å) and 6 Pd at 2.92 to 3.03 Å", "Cu1": "8 Pd at 2.60 Å, 2 Cu at 2.95 Å and 4 Fe at 2.98 Å", "Cu2": "8 Pd (4 at 2.58 and 4 at 2.62 Å) and 6 Cu (2 at 2.95 and 4 at 3.02 Å)", "Cu3": "8 Pd (2 at 2.58, 2 at 2.59 and 4 at 2.60 Å), 2 Fe at 2.95 Å and 4 Cu (2 at 3.01 and 2 at 3.02 Å)"}, "shortest_distances_of_other_pairs_Å": {"Fe–Fe": 3.09}, "lowest_mixture_of_other_formulas": [{"formula": "FePd4Cu3", "space_group": "P4/mmm", "share_of_atoms": 0.667, "formation_energy_eV_per_atom": -0.161, "structure_is_from": "Alexandria"}, {"formula": "FePd2Cu", "space_group": "I4/mmm", "share_of_atoms": 0.333, "formation_energy_eV_per_atom": -0.166, "structure_is_by_analogy": true}], "energy_above_that_mixture_meV_per_atom": 6}, "notes_on_the_results": {"notes": ["The relaxed crystal is itself among the listed phases, one built by analogy with a form of Pd₃Cu₂Zn."]}, "run_times": {"relaxation_and_ground_state": ["The learned potential PET-OMat, first guess at the structure, which DFT may not use (12 atoms): 8 s on 4 vCPUs (Intel Xeon).", "r²SCAN single point, 2 runs (12 atoms): 16 s (270 k-points, light settings) and 19 s (72 k-points, spin-polarised) on 4 vCPUs (AMD EPYC).", "r²SCAN single point, 20 runs (spin-polarised): from 12 s (12 atoms, 324 k-points, light settings) to 87 s (48 atoms, 96 k-points, light settings) on 16 vCPUs (AMD EPYC), summing to 10 min.", "r²SCAN relaxation, 2 runs (spin-polarised): 20 s (12 atoms, 216 k-points, 5 steps) and 1.8 min (24 atoms, 288 k-points, 4 steps) on 16 vCPUs (AMD EPYC).", "r²SCAN single point with band energies (12 atoms, 576 k-points, bands at 238 k-points, spin-polarised): 39 s on 16 vCPUs (AMD EPYC).", "Together these used 3.5 vCPU-hours."]}}